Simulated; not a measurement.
{"formula": "Na3Tl2I5", "space_group": "R-3m", "property": "band gap", "method": {"name": "HSE06, without phonons or spin–orbit coupling, but for the values that name the coupling", "program": "dft", "known_error": "In our tests on ten halides of Tl or Pb, HSE06 without spin–orbit coupling missed the measured gap by 0.3 eV on average, either way."}, "notes": ["The change that spin–orbit coupling makes to the gap is from HSE06 made self-consistent with it.", "In our tests on five halides of Tl or Pb, HSE06's gap with the coupling was 0.4 to 1.0 eV narrower than the measured one.", "Coordinates of k are in the reciprocal axes of the conventional cell."], "structure": {"cell": {"a": 4.622, "c": 58.963}, "sites": [["Na", "3a", 0, 0, 0], ["Na", "6c", 0, 0, 0.1974], ["Tl", "6c", 0, 0, 0.4013], ["I", "3b", 0, 0, 0.5], ["I", "6c", 0, 0, 0.1057], ["I", "6c", 0, 0, 0.303]], "relaxed_in": "r²SCAN+rVV10", "starting_structure": "a calculated one, made by putting other elements into a structure from the Materials Project or the Crystallography Open Database and relaxing it with the learned potential PET-OMat"}, "values": {"band_gap_eV": 3.47, "gap_type": "indirect", "valence_top_at": "Γ", "conduction_bottom_at": "zone-boundary point k = (0.5, 0, 0.5)", "least_direct_gap_eV": 3.6, "least_direct_gap_at": "Γ", "band_gap_with_spin_orbit_eV": 3.15, "least_direct_gap_with_spin_orbit_eV": 3.26}, "ground_state": {"method": "r²SCAN+rVV10", "program": "dft", "energy_above_hull_meV_per_atom": 15, "band_gap_eV": 3.07, "band_gap_with_spin_orbit_eV": 2.75, "magnetic_order": "none"}, "run_times": {"this_property": ["HSE06 single point with band energies, 2 runs (10 atoms, 16 k-points): 14 s (bands at 1 k-point) and 16 s (bands at 2 k-points) on 16 vCPUs (Intel Xeon).", "HSE06+SOC single point with band energies (10 atoms, 16 k-points, bands at 1 k-point): 61 s on 32 vCPUs (Intel Xeon).", "Together these used 41 vCPU-minutes."]}}